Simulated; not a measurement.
{"material": "amorphous SiO₂/largely crystalline HfO₂ with an oxide layer of 75% Sc and 25% Gd", "family": "dipole layers between amorphous silica and largely crystalline hafnia", "design": {"dopant": "Sc", "codopant": "Gd", "share": 25}, "added_cations_1e14_per_cm2": {"Gd": 1.81, "Sc": 5.44}, "method": "Learned potentials made this structure. NEP89 quenched the two films, and PET-MAD relaxed them, and then, with every mass set to 25 u, melted the middle of the stack at 5000 K, held it at 3200 K for 4.5 ps, cooled it to 1400 K in 9 ps and then to 100 K, and relaxed it. r²SCAN in VASP at 420 eV (PAW, Γ point, dipole correction) then relaxed it for up to 12 steps, towards 0.12 eV/Å. Atoms tagged 0 stayed where the potentials put them, and those tagged 2 moved as one body. A threshold shift is the vacuum step of a blank, which is the same stack with a layer of HfO₂, less this stack's. The learned potential is poor for open 4f shells, so it melted Y in place of Gd, and only the DFT relaxation tells the two apart. There Gd is trivalent, with its 4f electrons held in the core, so their levels are left out of the gap. Our DFT code has no PAW file of Eu, Gd or Yb with 4f in the core, so VASP calculated these cells. The undoped ones are our DFT code's.", "check_against_measurements": "This method missed its check: for six elements, differences between mean shifts were 0.32 V off, where 0.25 was allowed and predicting no change gives 0.44. That supports a large change's direction, and not its size. The other quantities are unchecked. Measured with Gd alone, in other stacks: about −0.35 V from a cap of unknown dose, though +0.11 V without the gate's silicon overlayer (Caraveo-Frescas et al., Applied Physics Letters, 2012). Measured with Sc alone, in other stacks: −0.05 V for a whole film of its oxide, with fixed charge taken out (Adachi et al., ECS Transactions 11(4), 157, 2007).", "limits": "There is no silicon channel, gate metal or fixed charge, and the layer was put at the interface by hand. The potentials have no explicit long-range electrostatics. PET-MAD's energies favour large dipoles more than r²SCAN's do, so it probably exaggerates differences between layers. The slab's free faces can set its gap. The melt's height is fixed by an assumed volume for each oxide, which the added thickness mostly repeats.", "note": "This is one small glass. Its step scatters from glass to glass by 0.6 to 1.2 V, depending on the layer, so only the mean of many is a prediction. A state's shares are of its weight inside VASP's PAW spheres, and another division would give other shares.", "zero_of_the_shifts": "The blank only adds HfO₂ to HfO₂, which should shift nothing, yet its vacuum step lies 0.26 ± 0.05 V from that of the stack with no layer, for an unknown cause. So the zero of these shifts is unsure by about that much, and those from the blank were mostly more negative than the measured ones.", "threshold_shift_of_all_cells_V": {"mean": -0.302, "standard_error": 0.073, "cells": 128, "mean_from_the_stack_with_no_layer": -0.037}, "r2SCAN": {"vacuum_step_hafnia_less_silica_eV": -0.849, "slab_gap_eV": 4.007, "highest_filled_state_shares": {"Si": 0.0, "O": 0.91, "Hf": 0.09, "Gd": 0.0, "Sc": 0.01}, "lowest_empty_state_shares": {"Si": 0.01, "O": 0.07, "Hf": 0.01, "Gd": 0.01, "Sc": 0.89}, "threshold_shift_V": -0.399, "largest_force_left_eV_per_angstrom": 0.118, "dopants": {"Gd": {"effective_coordination_number": 4.81, "oxygen_bond_angstrom": 2.319, "share_of_its_oxygens_on_Si": 0.82, "share_of_its_oxygens_on_Hf": 0.27}, "Sc": {"effective_coordination_number": 4.47, "oxygen_bond_angstrom": 2.061, "share_of_its_oxygens_on_Si": 0.62, "share_of_its_oxygens_on_Hf": 0.33}}, "Si_O_Si_bridges": 37, "oxygens_on_one_Si": 22, "O_O_bonds": 0}, "structure_from_the_learned_potentials": {"cell_angstrom": [10.5, 10.5, 29.0], "elements": "Si O O O O O O Si O Si O O Si O Si Si O O O O O O O Si O Si Si Si O Si O O Si O Si O O O Si Si O O O O O O Si Si O O O O O O Si Si O O O O O Si Si O O O O Si O Si O Si Hf O O Hf O O Hf Hf Hf O O Hf O O Hf O O O O O O Hf Hf O O Hf O O O O O O O O Hf O O Hf O O Hf Hf O O Hf O O O O O O Hf O Hf O O O Hf O O O Hf Hf Hf Hf O O O O O Hf Hf Gd O Sc O O Sc Sc O O Gd O Sc O O O O O Sc Sc O", "tags": "11101010101011101001100101010110001111101001011000011100110100110100000121111222111222112121221211121112111222122122121122212111121221212121222211111111111111111111", "positions_angstrom": [[5.633, 2.123, 16.415], [2.485, 8.208, 12.327], [0.961, 5.671, 13.164], [4.388, 4.452, 6.307], [2.422, 6.037, 10.881], [7.135, 4.186, 6.24], [1.019, 1.149, 12.198], [8.097, 5.47, 6.616], [5.32, 3.078, 11.712], [2.338, 1.19, 6.052], [6.13, 1.336, 10.04], [5.652, 2.505, 7.685], [5.861, 7.737, 9.817], [6.842, 6.495, 10.153], [6.738, 3.871, 12.014], [0.326, 8.301, 8.677], [8.153, 7.594, 16.17], [5.387, 7.601, 8.285], [7.51, 8.94, 7.218], [8.746, 10.261, 11.561], [7.342, 8.349, 13.765], [2.685, 3.723, 8.02], [7.8, 0.941, 7.809], [0.996, 2.586, 11.421], [9.202, 10.196, 5.663], [4.756, 1.771, 10.861], [0.176, 9.542, 5.994], [2.271, 5.216, 12.287], [9.549, 5.746, 5.915], [3.676, 8.745, 15.582], [10.071, 3.21, 11.802], [5.148, 8.707, 6.023], [6.307, 1.23, 8.456], [0.181, 9.492, 7.608], [2.684, 7.653, 10.827], [9.007, 6.297, 14.109], [9.495, 8.493, 9.559], [4.459, 7.728, 10.733], [7.309, 5.151, 9.368], [5.132, 10.328, 6.279], [6.378, 5.304, 12.69], [1.743, 5.409, 6.079], [5.978, 4.854, 8.521], [3.563, 5.489, 13.274], [0.517, 6.892, 7.886], [3.589, 2.045, 9.732], [8.836, 7.832, 13.345], [0.481, 6.482, 6.312], [0.49, 7.967, 5.527], [2.345, 2.781, 5.594], [3.814, 0.568, 5.734], [6.876, 8.93, 10.267], [1.722, 8.318, 9.67], [7.807, 3.094, 12.98], [2.765, 4.144, 6.449], [6.256, 7.944, 6.954], [7.541, 4.093, 10.561], [8.754, 7.602, 11.759], [8.501, 5.274, 8.191], [4.2, 0.671, 11.884], [6.557, 0.323, 5.617], [7.849, 10.387, 6.547], [8.475, 8.902, 10.766], [9.673, 4.176, 19.509], [1.267, 0.123, 5.422], [1.049, 2.457, 9.801], [5.297, 0.058, 7.905], [2.272, 2.344, 8.765], [1.971, 1.234, 7.635], [5.749, 4.013, 7.131], [7.004, 6.656, 6.336], [9.326, 6.53, 15.743], [9.862, 2.248, 23.143], [4.488, 7.669, 19.351], [4.513, 3.874, 19.516], [0.482, 5.769, 19.556], [9.454, 9.221, 17.815], [3.464, 3.996, 23.569], [2.021, 7.495, 22.048], [4.612, 5.744, 23.136], [2.97, 4.083, 18.108], [10.196, 8.631, 13.782], [4.354, 2.046, 17.487], [9.86, 5.747, 23.151], [5.862, 5.746, 21.551], [5.904, 0.494, 23.517], [0.26, 2.253, 19.415], [1.838, 2.285, 18.08], [8.712, 7.498, 23.578], [9.225, 5.162, 16.558], [8.715, 0.503, 23.578], [9.762, 0.596, 19.668], [8.713, 3.995, 23.573], [4.61, 9.242, 23.141], [0.221, 9.364, 19.474], [0.611, 9.24, 21.566], [9.797, 2.614, 17.554], [8.318, 3.951, 18.022], [7.207, 5.792, 18.12], [0.655, 3.998, 23.516], [6.961, 7.624, 19.934], [1.676, 5.741, 17.958], [1.767, 4.047, 19.902], [3.139, 9.244, 21.754], [1.64, 9.107, 18.03], [4.238, 5.714, 17.86], [2.909, 7.397, 18.079], [8.391, 2.248, 21.754], [0.655, 0.497, 23.516], [7.277, 7.497, 22.044], [0.231, 7.326, 15.873], [3.463, 7.495, 23.568], [9.862, 9.246, 23.153], [5.613, 5.708, 19.378], [8.39, 9.249, 21.767], [3.136, 5.745, 21.752], [6.973, 9.449, 15.604], [0.618, 2.246, 21.56], [4.362, 0.396, 19.352], [6.864, 0.528, 19.933], [0.61, 5.75, 21.564], [3.142, 2.244, 21.759], [5.904, 4.002, 23.516], [5.694, 2.176, 19.415], [3.464, 0.493, 23.572], [5.664, 9.372, 19.463], [1.749, 0.44, 19.837], [2.429, 3.892, 16.119], [1.808, 7.408, 19.931], [7.278, 0.498, 22.049], [9.708, 7.354, 19.471], [8.389, 5.748, 21.763], [5.903, 7.492, 23.512], [8.11, 7.699, 18.263], [7.275, 3.998, 22.044], [2.737, 0.419, 18.021], [4.61, 2.245, 23.148], [2.931, 7.322, 15.868], [5.864, 2.252, 21.566], [7.031, 3.85, 19.822], [0.654, 7.497, 23.526], [5.864, 9.241, 21.559], [2.026, 3.995, 22.043], [2.027, 0.494, 22.045], [9.219, 1.208, 13.079], [2.578, 9.417, 14.584], [2.699, 0.418, 13.135], [6.681, 9.094, 17.68], [6.013, 0.69, 15.772], [10.328, 9.543, 16.073], [9.615, 4.289, 13.382], [3.907, 9.393, 17.056], [2.181, 3.616, 11.962], [5.308, 7.037, 13.047], [5.371, 3.297, 15.368], [1.473, 7.54, 14.139], [6.781, 2.568, 17.572], [1.128, 0.516, 16.368], [2.83, 1.898, 14.337], [8.686, 10.408, 15.125], [5.118, 8.514, 14.849], [3.62, 3.633, 14.56], [0.855, 2.465, 16.094], [10.166, 2.834, 14.499]]}, "structure_after_r2SCAN": {"cell_angstrom": [10.5, 10.5, 29.0], "elements": "Si O O O O O O Si O Si O O Si O Si Si O O O O O O O Si O Si Si Si O Si O O Si O Si O O O Si Si O O O O O O Si Si O O O O O O Si Si O O O O O Si Si O O O O Si O Si O Si Hf O O Hf O O Hf Hf Hf O O Hf O O Hf O O O O O O Hf Hf O O Hf O O O O O O O O Hf O O Hf O O Hf Hf O O Hf O O O O O O Hf O Hf O O O Hf O O O Hf Hf Hf Hf O O O O O Hf Hf Gd O Sc O O Sc Sc O O Gd O Sc O O O O O Sc Sc O", "tags": "11101010101011101001100101010110001111101001011000011100110100110100000121111222111222112121221211121112111222122122121122212111121221212121222211111111111111111111", "positions_angstrom": [[5.346, 2.094, 16.193], [2.465, 8.164, 12.281], [0.788, 5.732, 12.979], [4.388, 4.452, 6.307], [2.357, 6.043, 10.762], [7.135, 4.186, 6.24], [0.878, 1.174, 12.111], [8.097, 5.47, 6.616], [5.201, 3.094, 11.667], [2.338, 1.19, 6.052], [6.093, 1.335, 10.04], [5.652, 2.505, 7.685], [5.846, 7.75, 9.804], [6.832, 6.516, 10.135], [6.601, 3.889, 11.986], [0.326, 8.301, 8.677], [7.888, 7.587, 15.982], [5.387, 7.601, 8.285], [7.51, 8.94, 7.218], [8.716, 10.296, 11.424], [7.157, 8.395, 13.607], [2.685, 3.723, 8.02], [7.8, 0.941, 7.809], [0.852, 2.604, 11.336], [9.202, 10.196, 5.663], [4.706, 1.748, 10.852], [0.176, 9.542, 5.994], [2.124, 5.239, 12.166], [9.549, 5.746, 5.915], [3.457, 8.755, 15.479], [9.929, 3.259, 11.634], [5.148, 8.707, 6.023], [6.307, 1.23, 8.456], [0.181, 9.492, 7.608], [2.662, 7.653, 10.764], [8.828, 6.331, 13.977], [9.456, 8.458, 9.493], [4.419, 7.73, 10.684], [7.303, 5.166, 9.368], [5.132, 10.328, 6.279], [6.262, 5.318, 12.663], [1.743, 5.409, 6.079], [5.978, 4.854, 8.521], [3.388, 5.485, 13.183], [0.517, 6.892, 7.886], [3.552, 2.008, 9.725], [8.665, 7.873, 13.247], [0.481, 6.482, 6.312], [0.49, 7.967, 5.527], [2.345, 2.781, 5.594], [3.814, 0.568, 5.734], [6.837, 8.966, 10.201], [1.708, 8.369, 9.643], [7.657, 3.081, 12.926], [2.765, 4.144, 6.449], [6.256, 7.944, 6.954], [7.468, 4.114, 10.571], [8.686, 7.631, 11.669], [8.501, 5.274, 8.191], [4.143, 0.664, 11.887], [6.557, 0.323, 5.617], [7.849, 10.387, 6.547], [8.438, 8.927, 10.674], [9.276, 4.17, 19.309], [1.267, 0.123, 5.422], [1.0, 2.476, 9.729], [5.297, 0.058, 7.905], [2.272, 2.344, 8.765], [1.971, 1.234, 7.635], [5.749, 4.013, 7.131], [7.004, 6.656, 6.336], [9.091, 6.535, 15.618], [9.424, 2.256, 22.883], [4.08, 7.684, 19.172], [4.132, 3.858, 19.261], [0.066, 5.762, 19.314], [9.069, 9.225, 17.609], [3.026, 4.005, 23.31], [1.584, 7.503, 21.788], [4.175, 5.753, 22.876], [2.594, 4.134, 17.916], [10.016, 8.677, 13.715], [4.058, 1.968, 17.237], [9.422, 5.755, 22.892], [5.424, 5.754, 21.291], [5.466, 0.503, 23.258], [-0.108, 2.254, 19.169], [1.536, 2.316, 17.89], [8.275, 7.506, 23.319], [8.957, 5.189, 16.462], [8.278, 0.512, 23.318], [9.387, 0.61, 19.416], [8.276, 4.004, 23.314], [4.173, 9.25, 22.882], [-0.172, 9.375, 19.23], [0.174, 9.248, 21.307], [9.468, 2.643, 17.337], [7.96, 3.953, 17.819], [6.831, 5.787, 17.875], [0.217, 4.007, 23.256], [6.547, 7.615, 19.687], [1.311, 5.753, 17.754], [1.358, 4.072, 19.672], [2.702, 9.252, 21.494], [1.252, 9.109, 17.772], [3.868, 5.746, 17.678], [2.527, 7.404, 17.914], [7.953, 2.256, 21.494], [0.218, 0.505, 23.256], [6.839, 7.505, 21.785], [0.002, 7.311, 15.764], [3.026, 7.503, 23.309], [9.425, 9.254, 22.894], [5.254, 5.695, 19.145], [7.952, 9.257, 21.507], [2.698, 5.754, 21.493], [6.754, 9.474, 15.441], [0.181, 2.254, 21.301], [3.966, 0.424, 19.17], [6.453, 0.522, 19.684], [0.172, 5.758, 21.305], [2.705, 2.252, 21.5], [5.467, 4.01, 23.257], [5.304, 2.16, 19.17], [3.027, 0.501, 23.313], [5.245, 9.378, 19.204], [1.345, 0.438, 19.586], [2.164, 3.942, 15.932], [1.381, 7.423, 19.69], [6.84, 0.506, 21.79], [9.312, 7.345, 19.236], [7.951, 5.756, 21.504], [5.466, 7.5, 23.252], [7.722, 7.685, 18.056], [6.837, 4.006, 21.785], [2.373, 0.433, 17.811], [4.173, 2.253, 22.889], [2.701, 7.323, 15.711], [5.427, 2.26, 21.306], [6.625, 3.88, 19.586], [0.216, 7.506, 23.266], [5.427, 9.249, 21.3], [1.588, 4.003, 21.784], [1.59, 0.502, 21.786], [9.043, 1.217, 13.032], [2.351, 9.439, 14.503], [2.542, 0.41, 13.046], [6.34, 9.088, 17.464], [5.751, 0.677, 15.531], [10.091, 9.531, 15.931], [9.426, 4.362, 13.179], [3.612, 9.388, 16.968], [2.04, 3.626, 11.913], [5.108, 7.046, 12.987], [5.124, 3.28, 15.146], [1.289, 7.536, 14.051], [6.46, 2.555, 17.367], [0.852, 0.546, 16.193], [2.544, 1.873, 14.275], [8.454, 10.445, 14.974], [4.906, 8.535, 14.769], [3.359, 3.619, 14.376], [0.623, 2.503, 15.9], [10.007, 2.935, 14.314]]}, "run_times": ["melt and quench of 2 cells with the learned potential PET-MAD, 64 runs (164 atoms): 2,049 to 6,253 s each on 4 vCPUs (AMD EPYC, Intel Xeon).", "r²SCAN relaxation in VASP, 128 runs (164 atoms): 1,185 to 4,456 s each on 16 vCPUs (AMD EPYC, Intel Xeon).", "HSE06 single point in VASP, 4 runs (164 atoms): 1,251 to 1,996 s each on 16 vCPUs (AMD EPYC, Intel Xeon)."]}